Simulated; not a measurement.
{"formula": "LuZn3P3", "space_group": "P6_3/mmc", "property": "electric field gradients and quadrupole couplings", "method": {"name": "r²SCAN", "program": "dft", "known_error": "In our tests on 74 crystals, 83 quadrupole couplings of various elements lay typically 10% from the measured ones, and within 25% four times in five, though small ones can be far off."}, "notes": ["The gradients are for atoms at rest. Vzz is the tensor's principal value of largest size. A coupling is the size of eQVzz/h, for the isotope's tabulated quadrupole moment Q (Stone, IAEA, INDC(NDS)-0833, 2021). A site's number counts its element's sites in the structure's order.", "Spin–orbit coupling is left out, which can move the gradients at and beside Lu. In our tests it moved some heavy elements' by next to nothing, and Bi's in Bi₂Se₃ by over half."], "values": {"sites": {"Lu": {"Vzz_1e21_V_per_m2": 4.48, "asymmetry": 0.0, "isotope": "175Lu", "quadrupole_coupling_size_MHz": 378, "highest_NQR_line_MHz": 81.0}, "Zn1": {"Vzz_1e21_V_per_m2": 15.8, "asymmetry": 0.0, "Vzz_axis": "along c", "isotope": "67Zn", "quadrupole_coupling_size_MHz": 46.6, "highest_NQR_line_MHz": 14.0}, "Zn2": {"Vzz_1e21_V_per_m2": -1.0, "asymmetry": 0.0, "Vzz_axis": "along c (towards a neighbouring P)", "isotope": "67Zn", "quadrupole_coupling_size_MHz": 2.96, "highest_NQR_line_MHz": 0.887}, "P1": {"Vzz_1e21_V_per_m2": 3.67, "asymmetry": 0.0}, "P2": {"Vzz_1e21_V_per_m2": -2.16, "asymmetry": 0.0}}}, "structure": {"cell": {"a": 3.941, "c": 19.655}, "sites": [["Lu", "2a", 0, 0, 0], ["Zn", "2c", "1/3", "2/3", 0.25], ["Zn", "4f", "1/3", "2/3", 0.6282], ["P", "2d", "1/3", "2/3", 0.75], ["P", "4f", "1/3", "2/3", 0.0823]], "relaxed_in": "r²SCAN", "starting_structure": "a calculated one, made by putting other elements into a structure from the Materials Project or the Crystallography Open Database and relaxing it with the learned potential PET-OMat"}, "ground_state": {"method": "r²SCAN", "program": "dft", "energy_above_hull_meV_per_atom": 0, "magnetic_order": "none"}, "notes_on_the_results": {"notes": ["The remaining notes are on the crystal's structure and ground state.", "At its size, the gap in r²SCAN is typically 20 to 40% too narrow, by our tests, and can be under half the real one."]}, "run_times": {"this_property": ["r²SCAN single point with electric field gradients (14 atoms, 200 k-points): 26 s on 4 vCPUs (Intel Xeon)."]}}